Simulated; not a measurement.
{"formula": "Sc2VO5", "space_group": "P1", "property": "electronic permittivity and Born charges", "method": {"name": "HSE06 perturbation theory, with the ions held, on the structure from r²SCAN+U (U = 1 eV on V), in its magnetic order", "program": "dft", "known_error": "In our tests of HSE06 on 15 magnetic insulators, beside four in which it gave no value or didn't finish, the electronic permittivity was typically 6% from the measured one, and no crystal's mean error was much over 10%, except in two compounds of Eu, whose values were 20 and 51% too high."}, "notes": ["The indices and the reflectance, at normal incidence, hold well below the gap and above the vibrations, and the polarisability is by Clausius and Mossotti's relation. A single permittivity is a mean over directions, and the single index and the reflectance follow from the mean electronic permittivity. The principal indices are listed lowest first, and the birefringence is their spread.", "Tensors have x along a and y in the plane of a and b, and a Born tensor is that of the atom at its site's listed position, with a row for each direction of the field. An element's sites are numbered in the structure's order.", "The structure's stability wasn't tested in HSE06.", "The remaining notes are on the crystal's structure and ground state.", "In our tests on oxides, the gap in r²SCAN with a U missed measured ones by 0.5 eV on average, and was about as often too wide as too narrow.", "r²SCAN+U can choose the wrong magnetic order, or give one to a crystal that really has none.", "With a U, an order of the d orbitals can distort a crystal far more than it really does."], "caution": "Some of these results are doubtful; see the notes after them.", "structure": {"cell": {"a": 7.755, "b": 7.801, "c": 9.103, "alpha": 64.82, "beta": 64.91, "gamma": 89.68}, "sites": [["Sc", "1a", 0, 0, 0], ["Sc", "1a", 0.012, 0.459, 0.7278], ["Sc", "1a", 0.1301, 0.8653, 0.3584], ["Sc", "1a", 0.1645, 0.348, 0.0364], ["Sc", "1a", 0.2712, 0.8099, 0.7327], ["Sc", "1a", 0.533, 0.7657, 0.3672], ["Sc", "1a", 0.6125, 0.5851, 0.7414], ["Sc", "1a", 0.7601, 0.0949, 0.3996], ["Sc", "1a", 0.8057, 0.6139, 0.0305], ["Sc", "1a", 0.8579, 0.5005, 0.3989], ["V", "1a", 0.3161, 0.3087, 0.3806], ["V", "1a", 0.3821, 0.7637, 0.0466], ["V", "1a", 0.4378, 0.2318, 0.7135], ["V", "1a", 0.5849, 0.1793, 0.0474], ["V", "1a", 0.8561, 0.0374, 0.7101], ["O", "1a", 0.0087, 0.8951, 0.824], ["O", "1a", 0.0159, 0.0565, 0.199], ["O", "1a", 0.0625, 0.558, 0.8834], ["O", "1a", 0.0831, 0.3157, 0.5189], ["O", "1a", 0.1423, 0.6854, 0.2274], ["O", "1a", 0.1741, 0.2764, 0.8262], ["O", "1a", 0.2437, 0.7298, 0.534], ["O", "1a", 0.3081, 0.9541, 0.881], ["O", "1a", 0.3111, 0.2129, 0.2433], ["O", "1a", 0.3529, 0.6075, 0.9338], ["O", "1a", 0.4089, 0.1641, 0.5195], ["O", "1a", 0.4305, 0.917, 0.1567], ["O", "1a", 0.4602, 0.2879, 0.9019], ["O", "1a", 0.4668, 0.5371, 0.2425], ["O", "1a", 0.5641, 0.506, 0.5523], ["O", "1a", 0.5644, 0.8323, 0.564], ["O", "1a", 0.6559, 0.0771, 0.2235], ["O", "1a", 0.6558, 0.8138, 0.891], ["O", "1a", 0.7035, 0.1928, 0.6043], ["O", "1a", 0.7246, 0.4486, 0.9295], ["O", "1a", 0.8028, 0.7364, 0.1971], ["O", "1a", 0.8209, 0.1571, 0.8713], ["O", "1a", 0.8911, 0.3812, 0.2294], ["O", "1a", 0.8956, 0.6162, 0.5563], ["O", "1a", 0.9415, 0.9781, 0.5313]], "relaxed_in": "r²SCAN+U (U = 1 eV on V)", "starting_structure": "a measured one from the Crystallography Open Database"}, "values": {"electronic_permittivity": 4.63, "refractive_index": 2.15, "principal_refractive_indices": [2.113, 2.149, 2.196], "birefringence": 0.082, "reflectance_below_the_gap": 0.134, "electronic_polarisability_Å3_per_formula_unit": 11.5, "electronic_permittivity_tensor": [[4.61, -0.02, 0.01], [-0.02, 4.47, 0.01], [0.01, 0.01, 4.82]], "born_charges_e": [{"site": "Sc1", "mean": 3.86, "tensor": [[4.15, 0.62, 0.04], [0.56, 3.88, 0.04], [0.12, 0.03, 3.54]]}, {"site": "Sc2", "mean": 3.79, "tensor": [[4.02, -0.15, 0.1], [0.27, 3.65, -0.23], [0.41, -0.05, 3.69]]}, {"site": "Sc3", "mean": 4.02, "tensor": [[3.78, -0.7, -0.15], [-0.4, 3.95, -0.1], [-0.01, 0.79, 4.35]]}, {"site": "Sc4", "mean": 3.84, "tensor": [[3.93, -0.28, -0.24], [0.17, 4.05, -0.11], [0.1, -0.43, 3.53]]}, {"site": "Sc5", "mean": 3.82, "tensor": [[4.18, -0.11, -0.11], [0.15, 3.63, 0.21], [-0.33, 0.15, 3.66]]}, {"site": "Sc6", "mean": 3.85, "tensor": [[3.71, -0.8, 0.21], [-0.47, 3.63, 0.07], [-0.1, -0.51, 4.19]]}, {"site": "Sc7", "mean": 3.75, "tensor": [[3.5, -0.79, 0.14], [-0.63, 3.64, 0.09], [0, -0.15, 4.12]]}, {"site": "Sc8", "mean": 3.99, "tensor": [[3.89, 0.64, 0], [0.75, 3.71, -0.03], [0.77, -0.04, 4.37]]}, {"site": "Sc9", "mean": 3.84, "tensor": [[3.84, -0.29, 0.19], [0.12, 4.18, 0.14], [-0.09, 0.34, 3.5]]}, {"site": "Sc10", "mean": 3.95, "tensor": [[3.91, 0.25, 0.01], [0.32, 3.75, 0.03], [-0.59, 0.08, 4.19]]}, {"site": "V1", "mean": 4.25, "tensor": [[4.0, -0.2, -0.07], [0.22, 4.02, -0.08], [-0.1, -0.08, 4.74]]}, {"site": "V2", "mean": 5.3, "tensor": [[5.3, 0.19, -0.92], [-0.12, 4.62, 0.42], [-0.9, 0.55, 5.98]]}, {"site": "V3", "mean": 3.61, "tensor": [[3.64, 0.26, -0.8], [-0.13, 3.7, -0.31], [-1.03, -0.22, 3.51]]}, {"site": "V4", "mean": 5.24, "tensor": [[5.22, 0.21, 0.9], [-0.75, 4.7, -0.54], [0.64, -0.58, 5.8]]}, {"site": "V5", "mean": 5.18, "tensor": [[4.7, 0.33, 0.12], [-0.3, 4.62, 0.71], [0.45, 0.36, 6.22]]}, {"site": "O1", "mean": -2.58, "tensor": [[-3.25, 0.46, -0.51], [0.48, -2.34, 0.02], [-0.35, -0.1, -2.15]]}, {"site": "O2", "mean": -2.65, "tensor": [[-2.44, 0.14, -0.2], [-0.09, -2.67, -0.16], [-0.49, -0.13, -2.84]]}, {"site": "O3", "mean": -2.48, "tensor": [[-2.62, 0.22, 0.01], [-0.22, -2.56, -0.03], [-0.01, 0.01, -2.26]]}, {"site": "O4", "mean": -2.21, "tensor": [[-2.69, 0.33, 1.42], [0.4, -1.53, -0.26], [1.34, -0.3, -2.42]]}, {"site": "O5", "mean": -2.62, "tensor": [[-2.64, -0.08, 1.48], [-0.29, -1.86, -0.05], [1.63, -0.43, -3.35]]}, {"site": "O6", "mean": -2.54, "tensor": [[-3.02, 0.38, 0.39], [0.36, -2.47, -0.01], [0.15, 0.15, -2.13]]}, {"site": "O7", "mean": -2.49, "tensor": [[-2.8, -0.05, 0.01], [-0.01, -1.88, 0.02], [0.06, -0.03, -2.78]]}, {"site": "O8", "mean": -2.38, "tensor": [[-2.33, 0.17, -0.34], [0.33, -2.45, 0.64], [-0.47, 0.64, -2.37]]}, {"site": "O9", "mean": -2.18, "tensor": [[-1.52, -0.41, -0.25], [-0.28, -2.62, -1.36], [-0.31, -1.39, -2.39]]}, {"site": "O10", "mean": -2.59, "tensor": [[-2.28, -0.36, -0.08], [-0.48, -3.28, -0.56], [0.07, -0.28, -2.2]]}, {"site": "O11", "mean": -2.05, "tensor": [[-2.45, 0.38, -1.26], [0.48, -1.43, 0.36], [-1.24, 0.41, -2.26]]}, {"site": "O12", "mean": -2.46, "tensor": [[-2.13, -0.91, 0.07], [-0.64, -2.98, 0.02], [0.09, -0.01, -2.29]]}, {"site": "O13", "mean": -2.58, "tensor": [[-3.04, 0.19, -0.99], [0.25, -2.08, -0.05], [-0.91, 0.19, -2.62]]}, {"site": "O14", "mean": -2.21, "tensor": [[-1.61, -0.38, 0.31], [-0.4, -2.57, 1.34], [0.48, 1.39, -2.45]]}, {"site": "O15", "mean": -2.5, "tensor": [[-2.12, 0.25, -0.06], [0.07, -2.65, 0.61], [0.22, 0.64, -2.72]]}, {"site": "O16", "mean": -2.61, "tensor": [[-2.5, 0.15, -0.03], [-0.13, -2.48, 0.3], [0.02, 0.47, -2.85]]}, {"site": "O17", "mean": -2.66, "tensor": [[-2.79, -0.04, -1.51], [-0.18, -1.88, 0.08], [-1.6, 0.37, -3.3]]}, {"site": "O18", "mean": -2.76, "tensor": [[-3.29, -0.18, 1.35], [-0.02, -1.97, 0.58], [1.47, 0.68, -3.03]]}, {"site": "O19", "mean": -2.41, "tensor": [[-2.83, 0.43, -0.2], [0.9, -2.11, 0.16], [-0.04, 0.07, -2.3]]}, {"site": "O20", "mean": -2.49, "tensor": [[-2.31, -0.54, 0.14], [-0.52, -3.0, 0.39], [-0.06, 0.19, -2.16]]}, {"site": "O21", "mean": -2.6, "tensor": [[-2.31, 0.15, 0.08], [-0.07, -2.66, 0.12], [0.37, 0.11, -2.81]]}, {"site": "O22", "mean": -2.6, "tensor": [[-2.28, 0.11, 0.38], [0.31, -2.81, -1.04], [0.39, -1.01, -2.71]]}, {"site": "O23", "mean": -2.48, "tensor": [[-1.94, -0.02, 0.02], [0.05, -2.82, -0.01], [0.02, 0.02, -2.68]]}, {"site": "O24", "mean": -2.61, "tensor": [[-2.78, 0.02, 0.25], [-0.2, -2.15, 0.04], [0.16, -0.29, -2.91]]}, {"site": "O25", "mean": -2.55, "tensor": [[-1.79, 0.38, 0.09], [0.14, -2.46, -1.47], [-0.35, -1.62, -3.39]]}]}, "ground_state": {"method": "r²SCAN+U", "program": "dft", "energy_above_hull_meV_per_atom": 0, "magnetic_order": "ferromagnetic", "kind_of_order_is_decided_in_this_method": false}, "notes_on_the_results": {"notes": ["Where the gap without exact exchange is narrow or closed, as it is here, HSE06's electronic permittivity can be far off.", "The remaining notes are on the crystal's structure and ground state.", "The crystal's relaxation began in space group I-4 with 40 atoms in the primitive cell, and didn't keep that symmetry.", "The magnetic order is undecided, since an order that lay near or below parallel spins in rougher runs has no final run on this structure."]}, "run_times": {"this_property": ["HSE06 single point (40 atoms, 3×3×3 k-mesh, spin-polarised): 61 min on 16 vCPUs (AMD EPYC).", "HSE06 DFPT permittivity and Born charges with their ground state (40 atoms, 3×3×3 k-mesh, spin-polarised): 2.2 h on 32 vCPUs (AMD EPYC).", "Together these used 85 vCPU-hours."]}}